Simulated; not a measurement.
{"formula": "MoNiAs2", "space_group": "P6_3/mmc", "property": "optical response and colour of a metal", "method": {"name": "r²SCAN", "program": "dft", "known_error": "In our tests on 21 metals, its reflectance near 633 nm missed the measured one by 4 percentage points in the median, but by 19 to 28 in copper, TiN and AuAl₂, and in an earlier test by 38 in VN."}, "notes": ["The spectrum is that of independent particles, without local fields or spin–orbit coupling. The free electrons' damping isn't calculated, but taken as 0.1 eV. The transitions between bands are smeared by 0.1 eV, and their lifetimes, which would smooth peaks and dips, are left out.", "A reflectance is a flat surface's at normal incidence, and the colour is that of its mirror reflection in daylight. They and ε are means over polarisations. The film is free-standing and has that mean ε, and the sunlight is AM1.5G. The sphere is far smaller than the wavelength, and a value for a range is a mean over photon energy.", "The lowest plasmon is taken as the first energy at which ε₁ rises through zero with an ε₂ under 2, or under 5 if that zero is sharp. The strongest peak of energy loss can lie far higher. Over 8 eV ε₁ often grazes zero, so the plasmon can be many eV wide, and another zero could have counted. Its energy hasn't been tested against measurement."], "values": {"unscreened_plasma_energy_of_free_electrons_eV": 3.31, "polarisation_of_plasmon_and_onset": "none, as they are those of the mean ε", "lowest_plasmon_eV": 21.45, "interband_onset_eV": null, "reflectance_percent": {"450 nm": 48, "550 nm": 52, "633 nm": 50, "650 nm": 50}, "permittivity_at_633_nm": {"ε1": 10, "ε2": 22}, "interband_ε2": {"0.5 eV": 40, "0.75 eV": 34, "1 eV": 23, "1.25 eV": 21, "1.5 eV": 19, "2 eV": 22, "3 eV": 15, "5 eV": 15}, "colour_CIELAB": {"L*": 77, "a*": -3, "b*": 3, "C*": 4}, "sunlight_absorbed_by_an_opaque_piece_percent": 48, "daylight_through_a_10_nm_film_percent": 20, "width_of_hyperbolic_range_eV": 0.0, "absorption_of_a_small_sphere_in_water_um2_per_um3": {"400 to 700 nm": 12, "700 to 1350 nm": 4.8}, "mean_interband_ε2_from_800_to_2500_nm": 26}, "structure": {"cell": {"a": 3.482, "c": 11.556}, "sites": [["Mo", "2b", 0, 0, 0.25], ["Ni", "2a", 0, 0, 0], ["As", "4f", "1/3", "2/3", 0.1128]], "relaxed_in": "r²SCAN", "starting_structure": "a calculated one, made by putting other elements into a structure from the Materials Project or the Crystallography Open Database and relaxing it with the learned potential PET-OMat"}, "ground_state": {"method": "r²SCAN", "program": "dft", "energy_above_hull_meV_per_atom": 0, "magnetic_order": "none"}, "notes_on_the_results": {"notes": ["The free electrons' plasma energy is 3.31 eV (3.3 across c and 3.4 along c). The mean ε₁ first rises through zero at 0.75 eV, but with an ε₂ of 37 that is too damped to count as a plasmon. The lowest zero that is sharp, or has little loss, is the plasmon at 21.45 eV.", "Up to 8 eV, the mean ε₂ of the transitions between bands has local peaks of 23 at 2.2 eV and 15 at 4.9 eV. It is already over 1 at 0.3 eV, the lowest energy that is looked at, so no onset is given. A clear window, in which it stays under 1 just above the plasmon, is looked for only where the plasmon lies under 5 eV.", "The absorption of a small sphere of it in water has no strong, clear peak between 0.5 and 5 eV, but rises to 32 μm² per μm³ by 5 eV. The sphere's plasmon needs ε₁ near −3.5 and a small ε₂.", "From 4.96 eV to 5.51 eV, ε₁ is negative for one polarisation and positive for another, and that is the widest of several such stretches. But to count as hyperbolic it has to be larger in size than ε₂ in both, and no such range is 0.05 eV wide. Within that stretch it comes nearest at 5.20 eV, where ε is 1.9 + 14i across c and −3.5 + 14i along c."]}, "run_times": {"this_property": ["r²SCAN single point with independent-particle optics (8 atoms, 588 k-points, 121 bands, k·p interpolation between the k-points): 65 s on 4 vCPUs (AMD EPYC)."]}}